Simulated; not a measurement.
{"material": "amorphous Si₃₅N₃₀C₂₀H₁₅ at 2.798 g/cm³", "family": "covalent amorphous films", "design": {"base": "Si", "second": "N", "second_percent": 30, "third": "C", "third_percent": 20, "fourth": "H", "fourth_percent": 15, "packing": 101}, "nominal_atomic_percent": {"C": 20.0, "H": 15.0, "N": 30.0, "Si": 35.0}, "method": "One cell of this glass, which learned potentials quenched from the melt and DFT then relaxed. One cell's values scatter about the glass's. Springs hindered gas molecules from forming while it was hot, and where there is Si they also hinder any O from bonding to C or H. The density is an input. So fast a quench leaves far more dangling bonds than a real film has, and the composition may really crystallise or unmix. VASP then calculated the cells in r²SCAN+rVV10 at one k-point, without spin. A cell counts as relaxed if no force is over 0.15 eV/Å. A learned potential proposes how the ions follow a strain or a field, and directions in which it slides are pinned. That can leave one cell's modulus a fifth too high. The moduli are Voigt's averages, an upper bound. Neighbours are counted within 0.4 Å of the sum of their covalent radii but not across four-membered rings, and their means are over the atoms other than hydrogen. The mean bond length averages each kind of bond's median, and leaves out bonds to hydrogen. The formation energy is from the elements' crystals and molecules, whose runs had their own cutoff and k-meshes, with no correction. The electrons' responses are plain r²SCAN's. The spectrum is of independent electrons on a finer mesh, with the empty bands raised by HSE06's shift. The index is at 633 nm, from ε∞ in a finite field, with that spectrum's dispersion. A defect's absorption can pull a cell's index below √ε∞.", "check_against_measurements": {"summary": "Against measurements on deposited films, at their measured densities, this method's mean error, and its root-mean-square error in a change, were: Young's modulus 15% high and 31% (9 cases, and 4 with no value); index 31% high and 76% (10 cases, and 7 with no value); dielectric constant κ 4% low and 23% (13 cases, and 1 with no value). Over amorphous materials of all sorts, they were 1% high and 2% for 50 bond lengths, and 1% high and 13% for 53 coordination numbers. The index did no better than predicting no change. No formation energy or thermal conductivity was compared.", "properties": {"Young's modulus": {"bar": "missed, with an error in a change of 31%, against a bar of 22% and 143% for predicting no change", "least_change_taken_as_resolved": "37%"}, "dielectric constant κ": {"bar": "missed, with an error in a change of 23%, against a bar of 15% and 40% for predicting no change", "least_change_taken_as_resolved": "27%"}, "mean bond length": {"bar": "missed, with an error in a change of 2.7% among films, against a bar of 2% and 22% for predicting no change", "least_change_taken_as_resolved": "4%"}, "mean coordination number": {"bar": "missed, with an error in a change of 13% (15% among films), against a bar of 10% and 69% for predicting no change", "least_change_taken_as_resolved": "17%"}}, "failed": {"refractive index": "an error in a change of 76%, against a bar of 3.5% and 18% for predicting no change"}}, "atoms_in_the_cell": {"C": 22, "H": 17, "N": 33, "Si": 39}, "density_g_per_cm3": 2.798, "youngs_modulus_gpa": 245.247, "mean_coordination": 3.585, "mean_bond_length_angstrom": 1.787, "formation_energy_ev_per_atom": -0.534, "pressure_gpa": -0.777, "static_dielectric_constant": 8.465, "refractive_index": 2.237, "bulk_modulus_gpa": 148.825, "shear_modulus_gpa": 100.072, "electronic_dielectric_constant": 4.729, "hse06_gap_between_levels_at_gamma_ev": 2.626, "failures": [], "structure_from_the_learned_potential": {"cubic_cell_side_angstrom": 10.296, "positions_angstrom": {"C": [[5.706, 7.708, 9.38], [4.95, 0.128, 10.103], [2.77, 6.401, 10.258], [1.85, 3.837, 0.699], [10.07, 1.499, 9.602], [3.314, 2.942, 8.024], [2.597, 7.008, 8.853], [7.13, 5.629, 4.883], [2.371, 10.084, 2.117], [0.461, 4.118, 8.169], [0.257, 8.689, 0.69], [4.047, 1.802, 7.844], [9.796, 1.087, 8.128], [9.385, 3.882, 7.45], [9.957, 8.458, 8.373], [4.183, 9.224, 7.196], [3.834, 4.197, 8.477], [2.263, 4.985, 6.027], [4.753, 4.808, 1.129], [1.447, 0.932, 1.612], [1.463, 5.521, 5.081], [1.952, 9.977, 9.023]], "H": [[5.38, 7.476, 0.106], [3.162, 5.549, 6.227], [9.105, 1.545, 10.117], [4.542, 9.716, 0.543], [8.133, 5.291, 5.178], [10.13, 6.598, 6.425], [3.426, 7.047, 0.548], [3.827, 3.829, 4.201], [1.84, 9.316, 2.651], [5.317, 3.921, 1.37], [5.475, 5.455, 0.631], [9.206, 4.679, 6.727], [5.168, 2.734, 10.131], [2.814, 9.564, 1.261], [7.688, 8.148, 2.083], [0.589, 5.189, 8.355], [2.188, 6.275, 8.153]], "N": [[10.287, 6.043, 1.617], [5.964, 0.958, 5.87], [3.37, 8.004, 4.668], [6.275, 8.414, 5.244], [8.176, 7.722, 2.895], [4.573, 4.503, 4.048], [6.973, 2.891, 4.036], [2.646, 6.107, 2.676], [0.325, 0.496, 4.087], [7.123, 2.216, 8.323], [8.998, 4.0, 10.204], [4.082, 1.893, 2.086], [6.725, 4.931, 8.756], [5.494, 6.823, 3.001], [0.695, 7.964, 3.694], [7.03, 1.869, 1.478], [7.646, 0.102, 3.588], [6.981, 9.827, 7.893], [5.078, 6.39, 6.99], [9.037, 8.715, 5.478], [5.701, 3.677, 6.455], [1.86, 2.813, 3.514], [9.483, 2.786, 2.787], [5.059, 9.617, 2.983], [3.128, 0.579, 4.732], [1.08, 2.329, 6.039], [7.696, 7.056, 7.335], [8.48, 1.388, 5.986], [8.322, 6.806, 10.16], [7.701, 4.935, 2.11], [7.761, 9.551, 0.37], [1.319, 9.385, 6.179], [0.264, 5.018, 4.537]], "Si": [[7.974, 3.728, 8.712], [10.096, 1.081, 2.529], [0.324, 3.334, 9.848], [4.309, 5.56, 2.734], [3.819, 0.404, 3.069], [10.162, 7.676, 2.228], [2.419, 2.468, 1.864], [7.126, 6.197, 3.156], [8.829, 5.429, 0.823], [1.658, 5.648, 1.298], [7.963, 0.415, 1.772], [1.847, 3.549, 7.071], [5.323, 1.691, 0.835], [8.037, 0.899, 7.646], [7.799, 8.88, 4.326], [6.507, 6.835, 6.127], [9.789, 2.248, 6.676], [1.673, 1.496, 4.67], [7.124, 6.592, 8.924], [0.862, 0.239, 0.113], [0.378, 3.676, 3.645], [7.749, 3.172, 2.502], [0.253, 9.251, 4.81], [9.235, 7.652, 6.903], [2.078, 6.957, 4.085], [0.621, 9.94, 7.714], [5.317, 4.802, 7.697], [6.03, 4.106, 4.843], [4.915, 8.238, 3.831], [5.728, 2.141, 7.188], [4.305, 7.562, 8.086], [3.694, 0.18, 8.599], [9.032, 8.426, 10.025], [7.273, 1.362, 4.776], [6.393, 9.449, 9.533], [5.852, 9.688, 6.557], [1.299, 8.229, 9.331], [3.419, 4.639, 10.155], [3.014, 9.403, 5.712]]}}, "structure_relaxed_by_dft": {"cubic_cell_side_angstrom": 10.296, "positions_angstrom": {"C": [[5.693, 7.702, 9.374], [4.922, 0.13, 10.105], [2.751, 6.412, 10.254], [1.839, 3.835, 0.7], [10.063, 1.499, 9.604], [3.304, 2.921, 8.039], [2.593, 7.003, 8.831], [7.15, 5.632, 4.879], [2.375, 10.065, 2.123], [0.459, 4.14, 8.168], [0.242, 8.697, 0.708], [4.041, 1.784, 7.851], [9.79, 1.089, 8.138], [9.383, 3.899, 7.449], [9.951, 8.454, 8.378], [4.182, 9.212, 7.189], [3.84, 4.202, 8.474], [2.276, 4.969, 6.002], [4.762, 4.822, 1.104], [1.448, 0.915, 1.625], [1.454, 5.516, 5.075], [1.943, 9.967, 9.033]], "H": [[5.36, 7.471, 0.101], [3.173, 5.542, 6.201], [9.102, 1.561, 10.134], [4.528, 9.7, 0.537], [8.151, 5.281, 5.17], [10.144, 6.561, 6.45], [3.4, 7.079, 0.536], [3.832, 3.843, 4.205], [1.849, 9.314, 2.687], [5.378, 3.962, 1.324], [5.432, 5.521, 0.596], [9.194, 4.687, 6.717], [5.175, 2.756, 10.136], [2.804, 9.535, 1.26], [7.689, 8.159, 2.088], [0.595, 5.216, 8.356], [2.199, 6.263, 8.126]], "N": [[10.28, 6.052, 1.604], [5.966, 0.967, 5.885], [3.378, 8.008, 4.656], [6.279, 8.417, 5.242], [8.187, 7.732, 2.893], [4.595, 4.501, 4.031], [6.996, 2.893, 4.043], [2.661, 6.123, 2.662], [0.321, 0.494, 4.1], [7.136, 2.224, 8.335], [8.995, 4.004, 10.197], [4.068, 1.892, 2.083], [6.737, 4.938, 8.746], [5.507, 6.831, 2.994], [0.703, 7.967, 3.694], [7.021, 1.875, 1.485], [7.657, 0.1, 3.595], [6.958, 9.833, 7.91], [5.09, 6.384, 6.971], [9.04, 8.696, 5.483], [5.723, 3.677, 6.454], [1.848, 2.809, 3.518], [9.486, 2.785, 2.764], [5.083, 9.63, 2.993], [3.124, 0.574, 4.726], [1.081, 2.312, 6.064], [7.695, 7.077, 7.339], [8.493, 1.361, 5.998], [8.319, 6.807, 10.154], [7.704, 4.938, 2.106], [7.747, 9.55, 0.381], [1.322, 9.365, 6.191], [0.256, 5.019, 4.535]], "Si": [[7.977, 3.736, 8.714], [10.094, 1.085, 2.546], [0.333, 3.341, 9.842], [4.319, 5.562, 2.716], [3.823, 0.401, 3.066], [10.153, 7.675, 2.236], [2.402, 2.467, 1.869], [7.136, 6.201, 3.156], [8.825, 5.432, 0.815], [1.654, 5.655, 1.288], [7.938, 0.414, 1.776], [1.849, 3.547, 7.088], [5.308, 1.697, 0.83], [8.035, 0.893, 7.668], [7.804, 8.875, 4.338], [6.522, 6.829, 6.122], [9.78, 2.258, 6.686], [1.674, 1.504, 4.687], [7.119, 6.596, 8.92], [0.852, 0.232, 0.122], [0.378, 3.683, 3.631], [7.754, 3.18, 2.5], [0.258, 9.241, 4.822], [9.25, 7.63, 6.912], [2.09, 6.956, 4.08], [0.616, 9.935, 7.723], [5.317, 4.798, 7.703], [6.049, 4.111, 4.845], [4.925, 8.239, 3.827], [5.733, 2.149, 7.219], [4.306, 7.548, 8.065], [3.678, 0.165, 8.58], [9.029, 8.43, 10.023], [7.278, 1.363, 4.79], [6.367, 9.446, 9.544], [5.848, 9.695, 6.566], [1.298, 8.217, 9.343], [3.413, 4.626, 10.137], [3.017, 9.402, 5.712]]}}, "run_times": ["melt and quenches on learned NEPs in LAMMPS, and an anneal on PET-MAD-S 1.6, 6 runs (111 to 115 atoms): 3,332 to 6,141 s each on 4 vCPUs (AMD EPYC, Intel Xeon).", "r²SCAN+rVV10 relaxation in VASP, 6 runs (111 to 115 atoms): 278 to 1,634 s each on 16 vCPUs (AMD EPYC).", "r²SCAN response to a field in VASP, 4 runs (111 to 115 atoms): 910 to 2,537 s each on 16 vCPUs (AMD EPYC).", "r²SCAN+rVV10 force constants in VASP, 4 runs (111 to 115 atoms): 465 to 769 s each on 16 vCPUs (AMD EPYC, Intel Xeon).", "r²SCAN+rVV10 elastic constants in VASP, 6 runs (111 to 115 atoms): 710 to 1,248 s each on 16 vCPUs (AMD EPYC).", "HSE06 levels in VASP, 4 runs (111 to 115 atoms): 107 to 136 s each on 16 vCPUs (AMD EPYC).", "r²SCAN optical spectrum in VASP, 4 runs (111 to 115 atoms): 243 to 466 s each on 16 vCPUs (AMD EPYC, Intel Xeon)."]}